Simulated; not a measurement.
{"material": "Tl(0001) on TaN-ended Ta₂N(11−21) (ε-Fe₂N structure)", "family": "metal films on conducting carbides and nitrides", "design": {"metal": "Tl(0001)", "substrate": "Ta2N(11-21):TaN"}, "interface": "Tl(0001) on TaN-ended Ta₂N(11−21) (ε-Fe₂N structure)", "metal_structure": "hcp", "model": "A clean film on a clean face, at 0 K. It is strained to a common cell with at least six of its atoms to a layer, and never to a smaller one or a multiple of that, even where the two lattices match, so it usually meets the face at many different sites. The work of adhesion is the work to part them, or twice the metal's surface energy if that is less. The contact angle follows from it by the Young–Dupré equation.", "method": "r²SCAN+rVV10 with PAW at 450 eV, in the DFT code. The learned potential PET-MAD searched for the face's reconstruction and the film's placing, and DFT relaxed the lowest that it found, with the ceramic's lower half held and the film's outer layers rigid. There is no dipole correction. Each material's crystal and surface energy, and an insulator's band edges, were calculated once beforehand, and aren't among this design's timed runs.", "check_against_measurements": {"summary": "The work of adhesion was compared with published wetting, mostly read at second hand (Samsonov 1980, Xiao 1996, Nicholas 1998, Frage 2002, and others). Nearly all is of liquid drops, whose works were divided by 0.78, the median ratio of the liquids' measured tensions to the calculated surface energies. Only six pairs on these crystals were scored, too few for a verdict. Changes between Ag, Cu, Co and Ni on TiN were 0.89 J/m² off, against 1.68 for predicting none. The one change of substrate was 2.7 J/m² off, against a single doubtful angle for Co on ZrN, so the least change is supported only for a change of metal. On TiN and TiC, Ag, Cu, Co and Sn came out 0.5 to 1.2 J/m² too high. Pairs that reacted in the laboratory or were disputed were left out, though some are allowed here, such as Co on TiC. The angle was not scored, and the height is unchecked. Those six are all on the rock salt structure. Two that were found later, Cu on Mo₂C and Ag on Ti₂SnC, were missed by 0.1 and 0.2 J/m². The second was calculated to wet fully, so its value is just twice silver's surface energy. The other structures are unchecked, as are films of Sb, Bi and compounds.", "properties": {"work of adhesion": {"bar": "missed, with an error in a change of 1.30 J/m² where at most 0.45 was allowed, on 4 independent changes where 8 were needed", "least_change_taken_as_resolved": "1.5 J/m²"}}}, "warnings": ["This face's ending names its highest atoms, or an ionic crystal's highest cation, which needn't make up its whole outer plane.", "To fit the cell, the film is strained by over 7% in one direction, far more than a thick film would hold. The work to part is that strained film's, while the metal's surface energy, which sets the contact angle and caps the work of adhesion, is the unstrained one."], "work_of_adhesion_J_per_m2": 0.94, "work_to_part_J_per_m2": 1.71, "work_to_part_before_sides_relax_J_per_m2": 1.97, "work_to_part_by_PET_MAD_J_per_m2": 1.5, "given_back_as_sides_relax_J_per_m2": {"film": 0.14, "ceramic": 0.12}, "contact_angle_degrees": 0, "metal_surface_energy_J_per_m2": 0.47, "ceramic_surface_energy_mean_of_both_faces_J_per_m2": 2.89, "first_layer_above_highest_ceramic_atom_angstrom": 2.48, "first_layer_to_nearest_ceramic_atom": {"Tl–Ta": {"least_angstrom": 2.93, "mean_angstrom": 3.1, "film_atoms": 10, "film_atoms_near_the_least": 8, "near_means_within_angstrom": 0.35}, "Tl–N": {"least_angstrom": 2.89, "mean_angstrom": 3.4, "film_atoms": 10, "film_atoms_near_the_least": 3, "near_means_within_angstrom": 0.35}}, "in_the_top_angstrom_of_a_cell_of_the_bare_face": "2 N and 6 Ta", "area_angstrom2": 102.1, "film_principal_strains": [0.0458, -0.0738], "angle_as_laid_between_film_shortest_in_plane_bond_and_face_shortest_repeat_degrees": 0.0, "k_mesh": [4, 2, 1], "crystals": ["Ta₂N is indexed in P-31m, with a = 5.279 Å, c = 4.921 Å, as DFT relaxed it. It started from the Materials Project's entry mp-1079438, which PET-MAD relaxed first."], "structure_relaxed_by_PET_MAD": {"cell_angstrom": [[7.217, 0.0, 0.0], [-2.849, 14.149, 0.0], [0.0, 0.0, 30.167]], "elements": ["Ta", "Ta", "Ta", "Ta", "Ta", "Ta", "N", "N", "Ta", "Ta", "Ta", "Ta", "Ta", "Ta", "N", "N", "N", "N", "Ta", "Ta", "Ta", "Ta", "Ta", "Ta", "N", "N", "Ta", "Ta", "Ta", "Ta", "Ta", "Ta", "N", "N", "N", "N", "Ta", "Ta", "Ta", "Ta", "Ta", "Ta", "N", "N", "Ta", "Ta", "Ta", "Ta", "Ta", "Ta", "N", "N", "N", "N", "Ta", "Ta", "Ta", "Ta", "Ta", "Ta", "N", "N", "Ta", "Ta", "Ta", "Ta", "Ta", "Ta", "N", "N", "N", "N", "Tl", "Tl", "Tl", "Tl", "Tl", "Tl", "Tl", "Tl", "Tl", "Tl", "Tl", "Tl", "Tl", "Tl", "Tl", "Tl", "Tl", "Tl", "Tl", "Tl", "Tl", "Tl", "Tl", "Tl", "Tl", "Tl", "Tl", "Tl", "Tl", "Tl", "Tl", "Tl", "Tl", "Tl", "Tl", "Tl", "Tl", "Tl", "Tl", "Tl"], "positions_angstrom": [[2.268, 10.059, 13.571], [3.668, 3.004, 13.536], [0.232, 7.605, 13.546], [1.62, 0.526, 13.54], [4.094, 12.394, 13.53], [5.525, 5.322, 13.536], [-0.998, 12.598, 13.446], [0.426, 5.517, 13.412], [-0.78, 10.509, 13.162], [0.612, 3.417, 13.144], [1.139, 12.808, 13.309], [2.581, 5.68, 13.228], [4.596, 8.124, 13.268], [5.974, 1.023, 13.253], [4.342, 10.28, 13.453], [5.743, 3.194, 13.443], [0.748, 9.272, 12.306], [2.142, 2.179, 12.3], [-1.115, 12.727, 11.271], [0.296, 5.662, 11.26], [4.171, 10.374, 11.232], [5.585, 3.298, 11.223], [2.257, 8.019, 11.316], [3.664, 0.932, 11.318], [4.37, 8.242, 11.144], [5.776, 1.163, 11.139], [3.147, 13.187, 10.935], [4.571, 6.123, 10.932], [-0.732, 8.486, 10.923], [0.675, 1.398, 10.908], [1.209, 10.845, 10.898], [2.623, 3.753, 10.892], [0.778, 7.279, 9.932], [2.196, 0.198, 9.932], [4.616, 11.973, 9.907], [6.035, 4.896, 9.904], [4.183, 8.392, 8.951], [5.608, 1.317, 8.951], [0.828, 13.107, 8.95], [2.253, 6.033, 8.95], [-1.102, 10.75, 8.95], [0.323, 3.676, 8.95], [1.012, 10.988, 8.749], [2.437, 3.913, 8.749], [1.205, 8.873, 8.577], [2.63, 1.798, 8.577], [3.141, 11.264, 8.512], [4.566, 4.19, 8.512], [-2.169, 13.609, 8.568], [-0.744, 6.535, 8.568], [4.808, 9.898, 5.509], [6.233, 2.823, 5.509], [2.747, 7.588, 7.636], [4.171, 0.513, 7.636], [0.828, 11.184, 6.603], [2.252, 4.109, 6.603], [-1.09, 8.774, 6.528], [0.334, 1.699, 6.528], [2.791, 13.482, 6.634], [4.216, 6.408, 6.634], [-2.313, 13.731, 6.272], [-0.888, 6.657, 6.272], [-2.051, 11.605, 6.443], [-0.627, 4.531, 6.443], [-0.195, 13.973, 6.319], [1.23, 6.898, 6.319], [3.169, 9.295, 6.433], [4.594, 2.221, 6.433], [1.272, 12.807, 5.5], [2.696, 5.732, 5.5], [1.003, 9.068, 6.25], [2.428, 1.993, 6.25], [0.693, 15.375, 15.87], [4.28, 15.55, 16.084], [1.619, 18.531, 16.322], [-0.26, 21.55, 15.648], [5.534, 18.549, 16.123], [3.168, 21.273, 16.176], [1.444, 24.11, 16.365], [2.422, 12.658, 16.149], [4.863, 24.073, 16.015], [6.049, 12.753, 16.36], [0.881, 13.491, 18.969], [4.409, 13.447, 19.11], [2.489, 16.292, 18.791], [0.36, 19.097, 19.157], [6.128, 16.217, 18.824], [4.024, 19.126, 19.048], [1.99, 21.906, 19.058], [-0.05, 24.777, 19.15], [5.701, 21.9, 18.611], [3.684, 24.716, 19.033], [0.781, 17.056, 21.909], [4.39, 17.056, 21.909], [2.376, 19.886, 21.909], [0.363, 22.716, 21.909], [5.985, 19.886, 21.909], [3.972, 22.716, 21.909], [1.958, 25.546, 21.909], [2.794, 14.226, 21.909], [5.567, 25.546, 21.909], [6.403, 14.226, 21.909], [0.92, 15.17, 24.667], [4.529, 15.17, 24.667], [2.516, 18.0, 24.667], [0.503, 20.83, 24.667], [6.124, 18.0, 24.667], [4.111, 20.83, 24.667], [2.098, 23.66, 24.667], [0.085, 26.489, 24.667], [5.706, 23.66, 24.667], [3.693, 26.489, 24.667]]}, "structure_relaxed_by_DFT": {"cell_angstrom": [[7.217, 0.0, 0.0], [-2.849, 14.149, 0.0], [0.0, 0.0, 30.167]], "elements": ["Ta", "Ta", "Ta", "Ta", "Ta", "Ta", "N", "N", "Ta", "Ta", "Ta", "Ta", "Ta", "Ta", "N", "N", "N", "N", "Ta", "Ta", "Ta", "Ta", "Ta", "Ta", "N", "N", "Ta", "Ta", "Ta", "Ta", "Ta", "Ta", "N", "N", "N", "N", "Ta", "Ta", "Ta", "Ta", "Ta", "Ta", "N", "N", "Ta", "Ta", "Ta", "Ta", "Ta", "Ta", "N", "N", "N", "N", "Ta", "Ta", "Ta", "Ta", "Ta", "Ta", "N", "N", "Ta", "Ta", "Ta", "Ta", "Ta", "Ta", "N", "N", "N", "N", "Tl", "Tl", "Tl", "Tl", "Tl", "Tl", "Tl", "Tl", "Tl", "Tl", "Tl", "Tl", "Tl", "Tl", "Tl", "Tl", "Tl", "Tl", "Tl", "Tl", "Tl", "Tl", "Tl", "Tl", "Tl", "Tl", "Tl", "Tl", "Tl", "Tl", "Tl", "Tl", "Tl", "Tl", "Tl", "Tl", "Tl", "Tl", "Tl", "Tl"], "positions_angstrom": [[2.245, 10.07, 13.55], [3.656, 3.022, 13.522], [0.179, 7.604, 13.522], [1.6, 0.515, 13.509], [4.11, 12.365, 13.48], [5.533, 5.291, 13.517], [-0.983, 12.585, 13.449], [0.413, 5.518, 13.432], [-0.782, 10.515, 13.136], [0.611, 3.417, 13.176], [1.156, 12.8, 13.175], [2.565, 5.708, 13.139], [4.587, 8.131, 13.239], [5.978, 1.029, 13.239], [4.344, 10.245, 13.449], [5.746, 3.158, 13.46], [0.741, 9.249, 12.293], [2.146, 2.169, 12.303], [-1.102, 12.727, 11.245], [0.308, 5.652, 11.251], [4.167, 10.387, 11.227], [5.589, 3.312, 11.234], [2.248, 8.014, 11.311], [3.664, 0.938, 11.307], [4.359, 8.248, 11.15], [5.775, 1.178, 11.146], [3.125, 13.187, 10.889], [4.548, 6.106, 10.902], [-0.744, 8.486, 10.91], [0.673, 1.413, 10.915], [1.248, 10.828, 10.889], [2.652, 3.746, 10.889], [0.76, 7.283, 9.933], [2.181, 0.212, 9.93], [4.634, 11.999, 9.904], [6.056, 4.922, 9.902], [4.183, 8.392, 8.951], [5.608, 1.317, 8.951], [0.828, 13.107, 8.95], [2.253, 6.033, 8.95], [-1.102, 10.75, 8.95], [0.323, 3.676, 8.95], [1.012, 10.988, 8.749], [2.437, 3.913, 8.749], [1.205, 8.873, 8.577], [2.63, 1.798, 8.577], [3.141, 11.264, 8.512], [4.566, 4.19, 8.512], [-2.169, 13.609, 8.568], [-0.744, 6.535, 8.568], [4.808, 9.898, 5.509], [6.233, 2.823, 5.509], [2.747, 7.588, 7.636], [4.171, 0.513, 7.636], [0.828, 11.184, 6.603], [2.252, 4.109, 6.603], [-1.09, 8.774, 6.528], [0.334, 1.699, 6.528], [2.791, 13.482, 6.634], [4.216, 6.408, 6.634], [-2.313, 13.731, 6.272], [-0.888, 6.657, 6.272], [-2.051, 11.605, 6.443], [-0.627, 4.531, 6.443], [-0.195, 13.973, 6.319], [1.23, 6.898, 6.319], [3.169, 9.295, 6.433], [4.594, 2.221, 6.433], [1.272, 12.807, 5.5], [2.696, 5.732, 5.5], [1.003, 9.068, 6.25], [2.428, 1.993, 6.25], [0.746, 15.305, 15.784], [4.354, 15.666, 16.004], [1.671, 18.493, 16.239], [-0.233, 21.582, 15.54], [5.691, 18.605, 16.044], [3.11, 21.26, 16.085], [1.41, 24.138, 16.363], [2.486, 12.739, 15.98], [4.838, 24.049, 15.932], [6.055, 12.757, 16.328], [0.903, 13.396, 18.885], [4.41, 13.372, 19.008], [2.514, 16.216, 18.778], [0.288, 19.015, 18.992], [6.166, 16.137, 18.753], [3.954, 19.079, 18.867], [1.878, 21.819, 18.951], [-0.119, 24.717, 19.064], [5.626, 21.849, 18.487], [3.627, 24.64, 18.96], [0.803, 17.052, 21.732], [4.411, 17.052, 21.732], [2.398, 19.882, 21.732], [0.385, 22.712, 21.732], [6.006, 19.882, 21.732], [3.993, 22.712, 21.732], [1.98, 25.542, 21.732], [2.816, 14.222, 21.732], [5.588, 25.542, 21.732], [6.424, 14.222, 21.732], [0.942, 15.166, 24.49], [4.55, 15.166, 24.49], [2.537, 17.995, 24.49], [0.524, 20.825, 24.49], [6.146, 17.995, 24.49], [4.132, 20.825, 24.49], [2.119, 23.655, 24.49], [0.106, 26.485, 24.49], [5.728, 23.655, 24.49], [3.715, 26.485, 24.49]]}, "work_of_adhesion_is_capped": "The calculated work to part is larger than the metal's own work of cohesion, so the work of adhesion is the latter. The work to part is the interface's, and a margin of under about 0.1 J/m² doesn't settle which would break first.", "notes_on_the_results": {"warnings": ["Relaxed from where they part, the two sides would give 1.78 J/m². The work to part is less, since a side lies lower when it's relaxed as it was first made."]}, "run_times": ["search of a film's placings with PET-MAD (112 atoms): 79 s on 16 vCPUs (Intel Xeon).", "r²SCAN+rVV10 relaxation of a slab, 5 runs (40 to 112 atoms): 51 to 257 s each on 16 vCPUs (AMD EPYC, Intel Xeon)."]}